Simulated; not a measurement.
{"formula": "Ca3Ti2O7", "space_group": "Cmc2_1", "property": "point defect", "of": {"defect": "Gd on Ca's site", "site": ["Ca", "4a", 0, 0.2462, 0]}, "method": {"name": "HSE06 supercell at one k-point, with the atoms held where r²SCAN left them after a search in PBEsol, and corrected for its size, with the 4f electrons of Gd held in the core, as many as Gd³⁺ has", "program": "VASP 6.6.1, with our DFT code for the band gap and the permittivities, and pydefect 0.10.1 for the correction", "known_error": "This sort of defect wasn't checked systematically, but donors' levels deeper than 0.1 eV were 0.3 eV from measured ones on average, and anion vacancies' 0.5 eV; any level at which the 4f shell of Gd gains or loses an electron is missing, and so is any charge that needs one."}, "notes": ["Charges from +1 to −1 were calculated, in a supercell of 96 atoms whose images lie 10.9 Å apart. There, at one mean-value k-point, away from Γ, VASP relaxed nine defect structures with PBEsol, and then, with r²SCAN, the best at each charge that the defect held. A relaxation stops, often at its first step in the second functional, once it is predicted to gain under 4 meV more in the first or 8 meV in the second, and that gain is counted. One that runs out of steps may have up to 50 meV left. The size correction (after Kumagai and Oba) uses a static permittivity of 25 to 100 by axis. Of two sites it is on the one that is lowest at a charge of +1, by 0.12 eV in PBEsol. Its other charges were started only there, and on another site its levels may differ.", "Only the nearest neighbours are listed, so longer bonds may be left out.", "A shallow level's depth isn't the hybrid's own, since the model takes its mass and permittivity from the study in r²SCAN. In such a compound of Ti, HSE06's gap may be too wide as well as too narrow, and the levels' depths err with it.", "The remaining notes are on the crystal's structure and ground state.", "The gap in r²SCAN is typically 20 to 30% too narrow, by our tests."], "caution": "Some of these results are doubtful; see the notes after them.", "values": {"host_band_gap_eV": 4.06, "stable_charges": [1, 0], "further_charges_may_be_stable": true, "transition_levels": [{"charges": "+1/0", "above_valence_band_eV": 4.06, "below_conduction_band_eV": 0.0, "kind": "shallow donor"}]}, "structure": {"cell": {"a": 19.385, "b": 5.406, "c": 5.451}, "sites": [["Ca", "4a", 0, 0.2462, 0], ["Ca", "8b", 0.1876, 0.2415, 0.0761], ["Ti", "8b", 0.0996, 0.2499, 0.5438], ["O", "4a", 0, 0.3215, 0.5516], ["O", "8b", 0.0843, 0.0388, 0.2446], ["O", "8b", 0.1121, 0.4601, 0.824], ["O", "8b", 0.1976, 0.1861, 0.5164]], "relaxed_in": "r²SCAN", "starting_structure": "a calculated one from the Materials Project"}, "ground_state": {"method": "r²SCAN", "program": "our DFT code", "energy_above_hull_meV_per_atom": 11, "magnetic_order": "none"}, "notes_on_the_results": {"notes": ["VASP then ran HSE06 on two of the defect's structures and on the perfect cell, with the atoms held. Those are the states that were stable in r²SCAN or might become so, and the hybrid hasn't tested any other charge. The valence-band top is the perfect cell's highest level, moved by r²SCAN's step from its k-point to the true top, and the gap of 4.1 eV is HSE06's by our DFT code.", "As the Fermi level rises through the gap, the defect's charge goes from +1 to 0. (+1/0) is shallow: no deeper state of its electron was found, and a hydrogen-like model with a calculated band mass of 0.93 free-electron masses binds it by under 0.01 eV. No negative state was found to be stable in the gap (but no starting structure put a second electron into the first one's distortion).", "Counting from the valence-band top, the study from r²SCAN's energies, in the same gap, has (+1/0) at 4.02 eV. That study's energy at a charge of 0 isn't plain r²SCAN's, whose self-interaction tends to spread a carrier. The trapped electron's energy is taken from its orbital, as calculated in the same structure without that carrier. Not all of that study's levels are settled.", "At a charge of +1, it has 8 O at 2.32 to 2.57 Å, where Ca had 8 O at 2.35 to 2.64 Å.", "The 4f electrons of Gd are held in the core, so any band edge, level or trapping that they would bring is left out. At a charge of −1 the extra electrons spread widely from each of the search's usual starting structures that settled in PBEsol, whose conduction band lies too low. So four distorted starting structures were relaxed again at a k-point where that band lies 0.19 eV higher. None gave a settled structure with those electrons localised in the gap. A DX centre isn't ruled out."]}, "run_times": {"this_property": ["Our DFT code, r²SCAN single point (24 atoms, 36 k-points): 16 s on 4 vCPUs (AMD EPYC).", "Our DFT code, HSE06 single point with band energies (24 atoms, 36 k-points, bands at 3 k-points): 1.9 min on 16 vCPUs (AMD EPYC).", "Our DFT code, r²SCAN single point with band energies (24 atoms, 72 k-points, bands at 4 k-points): 28 s on 4 vCPUs (AMD EPYC).", "Our DFT code, r²SCAN DFPT Γ-point phonons, permittivity and Born charges with their ground state (24 atoms, 75 k-points, further k-points of its own for the field's response): 2.0 min on 16 vCPUs (AMD EPYC).", "pydefect, finite-size charge corrections, 18 runs: 2 to 4 s each on 4 vCPUs, summing to 52 s.", "Its runs, timed or not, include those on the perfect crystal, and the semilocal search for the defect's structures."]}}